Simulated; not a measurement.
{"formula": "ZnVO(AsO4)", "space_group": "Pnma", "property": "altermagnetism and spin splitting", "method": {"name": "r²SCAN", "program": "dft", "known_error": "Its classing of a given order agreed with a second analysis for all 137 antiferromagnets in our tests, and r²SCAN overstated the largest splitting by 40% in the one metal that we set against photoemission (Yang et al., arXiv:2405.12575)."}, "notes": ["The remaining notes are on the crystal's structure and ground state.", "r²SCAN can choose the wrong magnetic order, or give one to a crystal that really has none."], "caution": "The crystal's structure or ground state is in some doubt; see the notes after the results.", "structure": {"cell": {"a": 8.63, "b": 5.935, "c": 8.049}, "sites": [["Zn", "4c", 0.1714, 0.25, 0.3331], ["V", "4a", 0, 0, 0], ["As", "4c", 0.2028, 0.25, 0.711], ["O", "4c", 0.0815, 0.25, 0.1229], ["O", "4c", 0.0815, 0.25, 0.5502], ["O", "4c", 0.3887, 0.25, 0.6369], ["O", "8d", 0.1808, 0.0193, 0.8355]], "relaxed_in": "r²SCAN", "starting_structure": "a calculated one from the Materials Project"}, "values": {"is_altermagnet": true, "largest_spin_moment_within_a_sphere_μB": 1.45, "wave_type": "d", "mean_splitting_in_the_top_1_eV_of_filled_states_eV": 0.004, "mean_splitting_in_the_bottom_1_eV_of_empty_states_eV": 0.005, "largest_splitting_in_those_filled_states_eV": 0.036, "is_clearly_below_other_sorts_of_order": true, "best_other_order_less_best_altermagnet_meV_per_magnetic_atom": 0.9}, "ground_state": {"method": "r²SCAN", "program": "dft", "energy_above_hull_meV_per_atom": 79, "magnetic_order": "antiferromagnetic"}, "notes_on_the_results": {"notes": ["In the calculated order, spins are opposed in all of the V–V pairs at 2.97 Å. The real crystal's pattern can be another.", "It is an altermagnet, of d-wave type. No translation or inversion takes one spin's atoms to the other's, but a twofold screw rotation does. So the two spins' bands are split, with a sign that changes across two surfaces through Γ. Of the orders that were searched, the best that isn't an altermagnet lies 0.9 meV per V higher. That compares the best order of each sort on the structure and k-points of the search's rougher runs, and so leaves out what each gains by relaxing. An order that alternates from cell to cell is no altermagnet. For each of the 7 distinct ways to double the cell, the one that is most like this order was also run, with no atom moved from this order's own relaxed structure. The lowest of those, which alternates across the (001) planes, lies 1.1 meV per V higher. The energy that is given for the best other order counts the lowest of the doubled cells too.", "The splittings leave out spin–orbit coupling, and are between each band and the same band of the other spin at its k-point. A mean splitting is over a mesh of 251 k-points that is skewed to keep off the planes where symmetry allows no splitting. The largest splitting found in the top 1 eV of the filled states is 0.036 eV, between −0.18 and −0.15 eV from the valence top, at a point near k = (0.36, 0.27, 0.07). Bands are paired in order of energy, which understates a splitting where they cross. Here k is in the reciprocal axes of the conventional cell.", "The remaining notes are on the crystal's structure and ground state.", "The crystal's relaxation began in space group P2_12_12_1 with 32 atoms in the primitive cell, and ended within 0.03 Å of the higher symmetry of space group Pnma.", "Without a U, the gap in r²SCAN of a compound with moments on an open d shell can be several times too narrow."]}, "run_times": {"this_property": ["r²SCAN single point with band energies (32 atoms, 128 k-points, bands at 125 k-points, spin-polarised): 87 s on 16 vCPUs (AMD EPYC).", "r²SCAN single point, 8 runs (spin-polarised): from 40 s to 1.9 min (both of those: 64 atoms, 32 k-points) on 16 vCPUs, summing to 8.4 min.", "Together these used 2.6 vCPU-hours."]}}